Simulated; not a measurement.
{"title": "Self-diffusion of Mo in hexagonal MoC, by Mo vacancies", "series": ["Guests in hexagonal MoC, on the Mo site"], "method": "Plane-wave PAW DFT in our DFT code, in a neutral periodic cell of the ideal crystal, of fixed size, at 0 K, with no zero-point energy or spin–orbit coupling. The learned potential PET-OMat-S 1.0 proposed starting structures, and gives none of the values. r²SCAN relaxed them with quicker settings: a 2×2×2 k-mesh, a smearing of 0.2 eV, coarser grids, larger cores for a host's late metals, and plane waves that fade out around 390 eV. r²SCAN's energies are single points at those structures, on a 6×6×6 mesh (interpolated from a coarser one) with that cutoff at 450 eV and a search for lower electronic and magnetic states, and are extrapolated from a smearing of 0.1 eV to none. PBEsol, RPBE and optB86b-vdW gave single points on the coarse mesh, with spin only where r²SCAN has moments and with those structures stretched to each one's own lattice, and take r²SCAN's correction for the mesh. HSE06 did likewise at r²SCAN's lattice, for r²SCAN's lowest form and highest saddle alone, though a hybrid on so coarse a mesh is unreliable in a conductor.", "search": "The potential found 21 forms and tried 71 paths between them. r²SCAN then made 17 relaxations, screened the saddles that could matter by single points, and made 8 climbing-image elastic bands, from bent starts. No saddle's vibrations were calculated. The search allows one vacancy, within 5.1 Å of the guest, and at most one host atom on a wrong site, so it leaves out clusters of vacancies. This is diffusion through the perfect lattice, while in a real film grain boundaries are often much faster.", "definitions": "The guest is one marked atom of the host's. The migration barrier is the highest saddle of the lowest path found on which the guest can travel without end, over the defect's lowest form. The activation energy also has the cost of making the vacancy. A removed host atom goes to a reservoir at either of two limits. Each is where the host meets that pure element (body-centred cubic Mo; diamond) or, if that comes first, where the other element's vacancies cost nothing. Each method has its own limits, which are named as in r²SCAN. These are outer bounds, which ignore antisites, the host's other compounds and any that the guest would form. A relaxation volume is by how much the defect would swell the crystal at a fixed shape (which the bulk modulus also assumes), and directions are on the conventional cell's three axes.", "known_errors": "Against measurements, the main method's activation energies with equilibrium vacancies, taken at a pure element's chemical potential or midway between the two and not at these records' narrower limits, were 51% off on average (2.25 eV, and at worst 101% too high, for Mo in MoSi₂) for 10 cases in TiC, ZrC, NbC, NiAl, MoSi₂, TiSi₂, CoSi₂ and TiN, and 9 were too high. That misses our mark for the values. The other functionals erred alike. The cell's size and the search's limits explain a part. The rest, which wasn't tested, is probably that real samples are off stoichiometry, and diffuse by clusters of defects or along boundaries. So diffusion in a real film may be many decades faster. The barrier wasn't checked apart from the other terms. In tests, a final mesh 1.6 times as dense moved 9 barriers by 0.01 eV on average (0.4% of their size, and 0.03 eV at most), and 21 vacancies' formation energies by 0.03 eV on average (1.4% of their size, and 0.13 eV at most). Cells of twice the size moved 14 barriers by 0.09 eV on average (3.0% of their size, and 0.39 eV at most), and 12 vacancies' formation energies by 0.07 eV on average (2.3% of their size, and 0.29 eV at most). VASP in our DFT code's place moved 7 barriers by 0.01 eV on average (0.3% of their size, and 0.02 eV at most), and 4 vacancies' formation energies by 0.01 eV on average (0.3% of their size, and 0.02 eV at most). The search can miss a lower path or form. Of 53 routes that a test searched again, twice as hard and with other potentials, 4 ended with a saddle or a resting form over 0.1 eV lower, and 2 with one that much higher, by up to 23% of the barrier. ", "host": {"name": "hexagonal MoC", "structure": "WC type", "space_group": "P-6m2 (187)", "r²SCAN lattice constants, Å": [2.912, 2.912, 2.817], "r²SCAN bulk modulus, GPa": 365, "supercell": "128 sites, at least 11.27 Å from their images", "formation energy, eV per atom": {"r²SCAN": -0.21, "PBEsol": -0.23, "RPBE": -0.18, "optB86b-vdW": -0.23}, "r²SCAN mean Bader charges, e": {"Mo": 1.34, "C": -1.34}, "r²SCAN chemical potentials, in eV from the pure elements'": {"Mo-rich": {"Mo": 0.0, "C": -0.43}, "C-rich": {"Mo": -0.43, "C": 0.0}}}, "values": {"migration barrier, eV": {"r²SCAN": 3.09, "PBEsol": 3.25, "RPBE": 3.02, "optB86b-vdW": 3.16, "HSE06": 3.12}, "vacancy's formation energy, eV": {"against pure Mo": {"r²SCAN": 5.99, "PBEsol": 6.28, "RPBE": 5.59, "optB86b-vdW": 6.09}, "Mo-rich": {"r²SCAN": 5.99, "PBEsol": 6.28, "RPBE": 5.59, "optB86b-vdW": 6.09}, "C-rich": {"r²SCAN": 5.56, "PBEsol": 5.83, "RPBE": 5.22, "optB86b-vdW": 5.64}}, "activation energy with equilibrium vacancies, eV": {"Mo-rich": {"r²SCAN": 9.09, "PBEsol": 9.53, "RPBE": 8.6, "optB86b-vdW": 9.25}, "C-rich": {"r²SCAN": 8.66, "PBEsol": 9.08, "RPBE": 8.24, "optB86b-vdW": 8.8}}, "directions": "That barrier is for travel in all three dimensions.", "agreement": "r²SCAN, PBEsol, RPBE and optB86b-vdW put the migration barrier from 3.02 to 3.25 eV, a spread of 7% of r²SCAN's value."}, "rates": {"about": "Each is log₁₀ of a rate in s⁻¹, as ν exp(−E/kT) with that functional's energy. ν is 4.4 THz, the frequency in a sine-shaped well of the limiting hop's r²SCAN height, length and mass. That leaves out the entropy and the number of equivalent hops, which can add two or more decades, and an error of 0.1 eV is 0.75 decades at 400 °C.", "one vacancy's passages over the highest saddle": {"100 °C": {"r²SCAN": -29.2, "PBEsol": -31.3, "RPBE": -28.1, "optB86b-vdW": -30.1}, "400 °C": {"r²SCAN": -10.5, "PBEsol": -11.7, "RPBE": -10.0, "optB86b-vdW": -11.0}, "800 °C": {"r²SCAN": -1.9, "PBEsol": -2.6, "RPBE": -1.5, "optB86b-vdW": -2.2}}}, "the lowest form, in r²SCAN": {"form": "The guest is on a site of Mo, 0.03 Å from its centre. Empty site: Mo (2.9 Å from the guest).", "guest's nearest atoms' distances, Å": {"C": [2.17, 2.17, 2.2, 2.2, 2.2, 2.2], "Mo": [2.81, 2.81]}, "guest's Bader charge, e": 1.42, "guest's Bader volume, Å³": 11.4, "guest's moment, μB": 0.0, "relaxation volume, Å³": -2.2, "atoms around the guest (x y z from it, Å)": "C 1.43 -0.72 1.46; C 1.43 -0.72 -1.46; C -0.04 1.69 1.40; C -0.04 1.69 -1.40; C -1.49 -0.83 1.40; C -1.49 -0.83 -1.40; Mo -0.03 0.02 2.81; Mo -0.03 0.02 -2.81; Mo 2.85 0.00 0.00; Mo 1.43 2.53 0.00; Mo -1.46 -2.53 0.00; Mo -1.48 2.53 0.00; Mo -2.94 0.01 0.00"}, "the highest saddle, in r²SCAN": {"on a hop in which": "the guest moves 2.86 Å", "guest's nearest atoms' distances, Å": {"C": [1.96, 1.96, 2.43, 2.44, 2.46, 2.47], "Mo": [2.45]}, "guest's Bader charge, e": 1.52, "guest's Bader volume, Å³": 12.4, "guest's moment, μB": 0.0, "relaxation volume, Å³": 0.4, "atoms around the guest (x y z from it, Å)": "C 1.08 0.65 1.49; C 1.08 0.65 -1.49; C -0.56 -1.90 1.41; C -0.56 -1.91 -1.41; Mo -2.13 -1.20 0.00; C -1.95 0.51 1.41; C -1.95 0.51 -1.41; Mo 2.47 1.46 0.00; Mo 0.98 -1.09 2.74; Mo 0.98 -1.09 -2.75; Mo -0.48 1.45 2.74; Mo -0.48 1.45 -2.74"}, "path": {"about": "Energies here are r²SCAN's with the quicker settings, over form A, which is the lowest with the final ones. These hops can be repeated without end, and each round advances the guest by 2.91 Å along [0 1 0] on average.", "forms": {"A": {"energy, eV": 0.0, "form": "The guest is on a site of Mo, 0.03 Å from its centre. Empty site: Mo (2.9 Å from the guest)."}, "B": {"energy, eV": 0.0, "form": "The guest is on a site of Mo, 0.01 Å from its centre. Empty site: Mo (4.1 Å from the guest)."}, "C": {"energy, eV": 0.0, "form": "The guest is on a site of Mo, 0.1 Å from its centre. Empty site: Mo (2.7 Å from the guest)."}}, "hops": [{"from": "A", "to": "B", "in which": "an atom of Mo moves 2.62 Å", "top, eV": 2.92}, {"from": "B", "to": "C", "in which": "an atom of Mo moves 2.86 Å", "top, eV": 3.11}, {"from": "C", "to": "B", "in which": "an atom of Mo moves 2.86 Å", "top, eV": 3.11}, {"from": "B", "to": "A", "in which": "an atom of Mo moves 2.62 Å", "top, eV": 2.92}, {"from": "A", "to": "A", "in which": "the guest moves 2.86 Å", "top, eV": 3.11}]}, "run_times": ["r²SCAN relaxation of the perfect supercell, in our DFT code (128 atoms): 54 s on 16 vCPUs (AMD EPYC).", "r²SCAN single points at the full cutoff, on the fine mesh with a search for lower electronic states, and on the coarse mesh, in our DFT code, 6 runs (127 to 128 atoms): 354 to 935 s each on 16 vCPUs (AMD EPYC, Intel Xeon).", "single points in PBEsol, RPBE, optB86b-vdW, in our DFT code, 3 runs (127 to 128 atoms): 96 to 689 s each on 8 vCPUs (AMD EPYC).", "relaxations of a reference crystal or molecule in each functional, in our DFT code, 6 runs (1 to 8 atoms): 5 to 15 s each on 8 vCPUs (AMD EPYC).", "a search for forms and paths with the learned potential PET-OMat-S 1.0, which only proposes structures (127 atoms): 1,050 s on 8 vCPUs (AMD EPYC).", "a stretch of the search for the lowest path, which is many r²SCAN relaxations and elastic bands, in our DFT code, 3 runs (127 atoms): 2,687 to 3,315 s each on 16 vCPUs (AMD EPYC, Intel Xeon).", "single points in HSE06, in our DFT code (127 atoms): 44 s on one H200.", "a search for single sites' forms with the learned potential PET-OMat-S 1.0, which only proposes structures (127 atoms): 419 s on 4 vCPUs (AMD EPYC).", "r²SCAN relaxations of one site, in our DFT code (127 atoms): 503 s on 8 vCPUs (AMD EPYC)."]}